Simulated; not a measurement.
{"property": "formation energy and charge levels of a defect in a 2D semiconductor or insulator", "host": "monolayer SnO (litharge type)", "formula": "SnO", "defect": "Si on a site of O", "symbol": "Si_O", "series": ["Atoms on a site of O, in monolayer SnO, with what is put in changing", "Monolayers with Si on the site of an anion, with the host changing"], "method": "Plane-wave PAW DFT in our DFT code, on a free-standing monolayer that repeats only in its plane, with no symmetry and no vibrations. r²SCAN+rVV10 made 90 rough relaxations in a cell of 64 sites at one k-point, from different sites, remade bonds, random moves and net spins, and from the lowest neutral shapes among 120 relaxations in a learned potential. The search had no starts from the learned potential PET-MAD. In 3,051 other cases its starts gave a neutral form over 0.1 eV (4% of a typical gap) below the other first starts' in 1.0%, and such a form of another defect in 2.4%. That test covered only neutral states. r²SCAN+rVV10 relaxed the lowest few at each charge in the main cell of 100 sites at Γ, and HSE06, which has no dispersion here, relaxed the lowest few of those, and each charge's shape at the next. r²SCAN+rVV10 also tried HSE06's lowest. rev-vdW-DF2 relaxed only r²SCAN+rVV10's lowest, or failing that HSE06's. Each of these three functionals has its own lattice, which is held. Forces were brought under 0.025 eV/Å. The charges from −2 to +2 were tried. The screened hybrid is a single point on HSE06's structure. It is r²SCAN with a share of exact exchange that follows the sheet's calculated screening, from 21% at short range to 100% at long range. Spin–orbit coupling is only in the values that name it, which are single points with any moment along the normal. Each listed charge's lowest state in the main cell was tested by our DFT code's search for lower electronic states. A charged cell is corrected to a lone defect by our own form of the dielectric-slab correction (after Komsa and others, Phys. Rev. X 4, 031044), with r²SCAN+rVV10's static polarisabilities and the far atoms' potentials.", "lab_check_and_known_error": "This kind missed its lab check for levels, sites and ionisation energies, and passed it for the type of doping. The levels were measured by tunnelling in Mo and W dichalcogenides on substrates, while these sheets are free, and are themselves uncertain by 0.1 to 0.35 eV. With spin–orbit shifts added, HSE06's one-electron levels missed 21 measured depths by 0.30 eV on average (14% of the gap, against a mark of 10%), mostly by being shallower, and ordered 87% of clearly different pairs rightly. Its charge transition levels missed 12 by 0.29 eV (15%), the screened hybrid's by 0.27 (14%), and both ordered only 55% rightly. HSE06 had the measured type of doping in 24 of 26 cases, and the site, shape or spin in 10 of 14, some of them measured on thicker crystals, and two hosts' ionisation energies missed by 3% on average. Before doubtful measurements were set aside those were 25 of 29, 10 of 15 and, for three hosts, 6%. No formation energy was checked against a measurement. In r²SCAN+rVV10, and mostly in Mo and W dichalcogenides, a cell about twice as large moved formation energies and levels by 0.02 eV on average (under 1% of the mean energy or gap), though a shallow carrier's can move by 0.2. In that functional VASP repeated 49 formation energies to 0.02 eV on average (0.7% of their mean size), and 99 levels to under 0.01 eV (0.3% of the gap). In 59 cases from across this kind, a search with three times the starts found an HSE06 state that was over 0.1 eV lower (4% of a typical gap) at 10 of 195 charges, by up to 0.85 eV, though at none in a Mo or W dichalcogenide.", "definitions": "A defect counts as named while its guests stay near their sites and no other atom leaves its own by most of a bond. Other defects of the same atoms, such as swaps, weren't searched in full. Charge transition levels are thermodynamic, between the lowest shapes and spins found at each charge, and include the weakly screened energy of charging a sheet in vacuum. Of the band gaps, only the screened hybrid's and G₀W₀'s have that energy too, so a level just beyond another method's edge (a negative depth) can be inside a free sheet's gap. The screened hybrid's depths can be a few tenths of an eV too large, as its gap is mostly wider than G₀W₀'s and lacks spin–orbit coupling. A substrate or a dielectric would narrow the gap, and make donors and acceptors shallower. A carrier spreads over the cell if its mean weight on the outer half of the atoms is over 60% of that on all. A charge that is only such a carrier isn't counted, and a method that doesn't hold a charge has no value for its levels. A defect that is positive at mid-gap acts as a donor, and one that is negative as an acceptor, while a neutral one may still be a deep trap. There two charges are given where a level lies within 0.1 eV, and a neutral defect's spread carrier counts as given up. The screening length is 2π times the in-plane polarisability. One-electron levels are Kohn–Sham eigenvalues above that method's valence band, aligned by the far atoms with no charge correction. They're among the ten bands on either side of the last filled one, less those that spread over the cell. Without spin or spin–orbit coupling each holds two electrons. HSE06's solid reservoirs have r²SCAN+rVV10's cells, which are scaled to its own minimum unless they hold layers, chains or molecules. In a limit that is rich in one of the host's elements, the monolayer sets the other's, and no further compound is considered. A method in which the monolayer is unstable against its elements has no such limits. Heights count from the bent sheet, and nearest atoms are in Å from the defect's middle, with z along the normal. Moments are Hirshfeld's. A small v is a vacancy.", "notes": ["The defects' structures include a slight distortion of the whole sheet.", "Si_O(+2) fits the model of its charge poorly, so its correction is less sure.", "Si_O(0) is counted, in r²SCAN+rVV10 and the runs that start from it, with another shape. There: One Sn lies 0.98 Å outwards and 0.73 Å sideways from a site of Sn, with 1 O at 2.35 Å, 1 Si at 2.59 Å and 1 Sn at 3.10 Å. From it, that site's other neighbours are 1 O at 3.41 Å. One O lies 0.97 Å along the normal and 1.12 Å sideways from a site of O, with 1 Si at 1.67 Å and 1 Sn at 2.09 Å. From it, that site's other neighbours are 2 Sn at 2.57 and 3.59 Å and 3 O at 2.88, 3.02 and 3.43 Å. One Si lies 0.20 Å along the normal and 1.11 Å sideways from a site of O, with 2 O at 1.67 and 1.73 Å and 3 Sn at 2.59, 2.72 and 2.93 Å. From it, that site's other neighbours are 1 Sn at 3.26 Å and 2 O at 3.36 and 3.67 Å. Of the host's atoms, these have drawn apart: O–Sn from 2.21 to 2.83 Å. The sheet bends by 0.3 Å across the cell.", "The charge +3 wasn't tried, and may be stable too.", "The charge -3 wasn't tried, and may be stable too."], "host_values": {"lattice_constants_Å": {"HSE06": [3.778], "r²SCAN+rVV10": [3.755], "rev-vdW-DF2": [3.815]}, "bonds_in_HSE06_Å": {"Sn–O": [2.22]}, "band_gap_eV": {"HSE06": 3.99, "screened hybrid": 5.62, "r²SCAN+rVV10": 3.42, "rev-vdW-DF2": 3.05, "r²SCAN+rVV10 with spin–orbit coupling": 3.41, "G₀W₀ from r²SCAN, on HSE06's structure": 5.5}, "valence_band_from_the_vacuum_eV": {"HSE06": -6.1, "screened hybrid": -7.05, "r²SCAN+rVV10": -5.85, "rev-vdW-DF2": -5.58, "r²SCAN+rVV10 with spin–orbit coupling": -5.86}, "static_screening_length_in_r²SCAN+rVV10_Å": 35.6, "carriers_trapped_by_the_perfect_sheet": {"about": "In the same cells and methods, the sheet with no defect was searched for a pair of holes or of electrons that traps itself, from joined atoms and broken bonds, and in HSE06 for a single carrier, from a few distortions. A positive depth means that they are lower trapped than in the band, and a negative one that the state is metastable. No barrier to trapping was calculated, and none of this was checked against a measurement.", "states": [{"carriers": "an electron", "structure_in_HSE06": "Of the host's atoms, these have drawn apart: O–Sn from 2.22 to 3.40 Å (×2). The sheet bends by 0.2 Å across the cell. The largest moment is 0.62 μB, on Sn.", "transition": "(0/-1)", "below_the_conduction_band_eV": {"HSE06": 0.28, "screened hybrid": 0.99}}, {"carriers": "two electrons", "structure_in_HSE06": "Of the host's atoms, these have drawn together: Sn–Sn from 3.78 to 2.96 Å. Of the host's atoms, these have drawn apart: O–Sn from 2.22 to 3.37 Å (×2) and O–Sn from 2.22 to 3.41 Å (×2). The sheet bends by 0.2 Å across the cell.", "transition": "(0/-2)", "below_the_conduction_band_eV": {"HSE06": 0.14, "screened hybrid": 0.84, "r²SCAN+rVV10": -0.21}}, {"carriers": "a hole", "structure_in_HSE06": "No bond is made or broken. The largest moment is 0.52 μB, on Sn.", "transition": "(+1/0)", "above_the_valence_band_eV": {"HSE06": 0.01, "screened hybrid": 0.78}}, {"carriers": "two holes", "structure_in_HSE06": "One O lies 0.25 Å from the sheet's middle plane, with 1 O at 1.45 Å and 2 Sn at 2.18 and 2.20 Å. A site of O is empty, and around it Sn–Sn is 3.74, 3.85, 3.89, 4.02, 4.16 and 4.33 Å, against 3.54 and 3.78 Å in the perfect sheet. Of the host's atoms, these have drawn apart: O–Sn from 2.22 to 2.68 Å and O–Sn from 2.22 to 2.90 Å. The sheet bends by 0.3 Å across the cell.", "transition": "(+2/0)", "above_the_valence_band_eV": {"HSE06": -1.02, "screened hybrid": -0.39, "r²SCAN+rVV10": -1.55}}]}, "formation_energy_eV_per_formula_unit": {"HSE06": -2.35, "r²SCAN+rVV10": -2.63, "rev-vdW-DF2": -2.62}}, "formation_energy_when_neutral_eV": {"caution": "Some of these results are doubtful; see the notes after them.", "from diamond-structure Si and O₂ gas": {"HSE06": 4.93, "r²SCAN+rVV10": 5.47, "rev-vdW-DF2": 4.94}, "on the two limits": "They are lower bounds, since a guest's own compounds with the host's elements may form first, which can raise them by several eV.", "Sn-rich, with Si from diamond-structure Si": {"HSE06": 2.57, "r²SCAN+rVV10": 2.83, "rev-vdW-DF2": 2.32}, "O-rich, with Si from diamond-structure Si": {"HSE06": 4.93, "r²SCAN+rVV10": 5.47, "rev-vdW-DF2": 4.94}, "notes_on_the_results": {"caution": ["At the charge 0, r²SCAN+rVV10 has another shape or spin than HSE06, and rev-vdW-DF2 starts from that."]}}, "charge_with_the_Fermi_level_at_mid_gap": {"HSE06": "+1 or 0", "screened hybrid": "+1 or 0", "r²SCAN+rVV10": "+1 or 0", "rev-vdW-DF2": "0"}, "charges_stable_within_the_gap": {"HSE06": [2, 1, 0, -2], "screened hybrid": [2, 1, 0, -1, -2]}, "charge_transition_levels": [{"transition": "(+2/+1)", "from_the_vacuum_eV": {"HSE06": -5.14, "screened hybrid": -5.37, "r²SCAN+rVV10": -5.4, "rev-vdW-DF2": -5.13, "r²SCAN+rVV10 with spin–orbit coupling": -5.41}, "above_the_valence_band_eV": {"HSE06": 0.96, "screened hybrid": 1.68, "r²SCAN+rVV10": 0.46, "rev-vdW-DF2": 0.45, "r²SCAN+rVV10 with spin–orbit coupling": 0.45}, "below_the_conduction_band_eV": {"HSE06": 3.03, "screened hybrid": 3.94, "r²SCAN+rVV10": 2.96, "rev-vdW-DF2": 2.6, "r²SCAN+rVV10 with spin–orbit coupling": 2.96}}, {"transition": "(+1/0)", "caution": "Some of these results are doubtful; see the notes after them.", "from_the_vacuum_eV": {"HSE06": -4.18, "screened hybrid": -4.23, "r²SCAN+rVV10": -4.24, "rev-vdW-DF2": -4.17, "r²SCAN+rVV10 with spin–orbit coupling": -4.26}, "above_the_valence_band_eV": {"HSE06": 1.92, "screened hybrid": 2.83, "r²SCAN+rVV10": 1.62, "rev-vdW-DF2": 1.41, "r²SCAN+rVV10 with spin–orbit coupling": 1.6}, "below_the_conduction_band_eV": {"HSE06": 2.07, "screened hybrid": 2.79, "r²SCAN+rVV10": 1.8, "rev-vdW-DF2": 1.64, "r²SCAN+rVV10 with spin–orbit coupling": 1.81}, "notes_on_the_results": {"caution": ["At the charge 0, r²SCAN+rVV10 has another shape or spin than HSE06, and rev-vdW-DF2 starts from that."]}}, {"transition": "(0/-1)", "from_the_vacuum_eV": {"HSE06": -3.03, "screened hybrid": -3.49, "r²SCAN+rVV10": -3.11, "rev-vdW-DF2": -2.81, "r²SCAN+rVV10 with spin–orbit coupling": -3.12}, "above_the_valence_band_eV": {"HSE06": 3.07, "screened hybrid": 3.57, "r²SCAN+rVV10": 2.74, "rev-vdW-DF2": 2.77, "r²SCAN+rVV10 with spin–orbit coupling": 2.74}, "below_the_conduction_band_eV": {"HSE06": 0.92, "screened hybrid": 2.05, "r²SCAN+rVV10": 0.68, "rev-vdW-DF2": 0.27, "r²SCAN+rVV10 with spin–orbit coupling": 0.67}, "notes_on_the_results": {"caution": ["At the charge 0, r²SCAN+rVV10 has another shape or spin than HSE06, and rev-vdW-DF2 starts from that. In HSE06 the charge -1 is never the lowest (negative U)."]}}, {"transition": "(-1/-2)", "from_the_vacuum_eV": {"HSE06": -3.24, "screened hybrid": -3.29, "r²SCAN+rVV10": -3.28, "rev-vdW-DF2": -3.17, "r²SCAN+rVV10 with spin–orbit coupling": -3.29}, "above_the_valence_band_eV": {"HSE06": 2.86, "screened hybrid": 3.77, "r²SCAN+rVV10": 2.57, "rev-vdW-DF2": 2.41, "r²SCAN+rVV10 with spin–orbit coupling": 2.57}, "below_the_conduction_band_eV": {"HSE06": 1.13, "screened hybrid": 1.85, "r²SCAN+rVV10": 0.84, "rev-vdW-DF2": 0.64, "r²SCAN+rVV10 with spin–orbit coupling": 0.84}, "notes_on_the_results": {"caution": ["In HSE06 the charge -1 is never the lowest (negative U)."]}}, {"transition": "(0/-2)", "caution": "Some of these results are doubtful; see the notes after them.", "from_the_vacuum_eV": {"HSE06": -3.14, "screened hybrid": -3.39, "r²SCAN+rVV10": -3.2, "rev-vdW-DF2": -2.99, "r²SCAN+rVV10 with spin–orbit coupling": -3.21}, "above_the_valence_band_eV": {"HSE06": 2.96, "screened hybrid": 3.67, "r²SCAN+rVV10": 2.66, "rev-vdW-DF2": 2.59, "r²SCAN+rVV10 with spin–orbit coupling": 2.65}, "below_the_conduction_band_eV": {"HSE06": 1.03, "screened hybrid": 1.95, "r²SCAN+rVV10": 0.76, "rev-vdW-DF2": 0.46, "r²SCAN+rVV10 with spin–orbit coupling": 0.76}, "notes_on_the_results": {"caution": ["At the charge 0, r²SCAN+rVV10 has another shape or spin than HSE06, and rev-vdW-DF2 starts from that."]}}], "agreement_of_the_methods": "HSE06, r²SCAN+rVV10 and rev-vdW-DF2 agree on the sign of the formation energy from the elements, and span 0.54 eV, or 10% of the largest. HSE06, screened hybrid, r²SCAN+rVV10 and rev-vdW-DF2 agree on its charge at mid-gap, though a level lies close to there. From the vacuum, the 4 functionals' (+2/+1) levels span 0.27 eV, or 7% of HSE06's gap. From the vacuum, the 4 functionals' (+1/0) levels span 0.07 eV, or 2% of HSE06's gap. From the vacuum, the 4 functionals' (0/-1) levels span 0.68 eV, or 17% of HSE06's gap. From the vacuum, the 4 functionals' (-1/-2) levels span 0.12 eV, or 3% of HSE06's gap. From the vacuum, the 4 functionals' (0/-2) levels span 0.40 eV, or 10% of HSE06's gap.", "states": [{"charge": 2, "method": "HSE06", "net_spin_μB": 0, "structure": "One Sn lies 1.42 Å outwards and 0.92 Å sideways from a site of Sn, with 1 O at 2.10 Å, 1 Si at 2.72 Å and 1 Sn at 3.18 Å. From it, that site's other neighbours are 1 O at 3.44 Å. One O lies 0.57 Å along the normal and 0.94 Å sideways from a site of O, with 1 Si at 1.68 Å and 1 Sn at 2.12 Å. From it, that site's other neighbours are 2 Sn at 2.54 and 2.92 Å. One O lies 0.98 Å along the normal and 0.80 Å sideways from a site of O, with 3 Sn at 2.10, 2.12 and 2.17 Å. From it, that site's other neighbours are 1 Sn at 3.47 Å. One Si lies 0.74 Å inwards and 0.75 Å sideways from a site of Sn, with 2 O at 1.69 Å and 2 Sn at 2.72 and 2.75 Å. A site of O is empty, and around it Sn–Sn is 3.34, 3.84 and 3.92 Å, against 3.54 and 3.78 Å in the perfect sheet. Of the host's atoms, these have drawn apart: O–Sn from 2.22 to 2.82 Å and O–Sn from 2.22 to 3.05 Å. The sheet bends by 0.4 Å across the cell.", "Bader_charges_e": ["Sn +0.80", "O -1.56", "O -1.34", "Si +1.25"], "one_electron_levels_in_the_gap_eV": {"HSE06": ["1.03: filled, 58% on Sn, 22% on Si, 20% on O", "2.90: empty, 74% on Sn, 22% on O", "3.30: empty, 71% on Sn, 22% on O, 6% on Si", "3.57: empty, 70% on Sn, 28% on O", "3.70: empty, 68% on Sn, 30% on O", "3.75: empty, 70% on Sn, 28% on O", "3.80: empty, 69% on Sn, 29% on O", "3.89 (×2): empty, 71% on Sn, 29% on O"], "r²SCAN+rVV10 with spin–orbit coupling": ["0.73 (×2): filled", "2.38 (×2): empty", "2.70 (×2): empty", "2.91 (×2): empty", "3.06 (×2): empty", "3.13 (×2): empty", "3.25 (×4): empty"]}, "charge_correction_eV": 2.98, "nearest_atoms": ["Sn 0.29 0.27 -2.43", "O -0.61 0.53 0.82", "O 1.77 0.26 -0.95", "Si -0.86 -0.78 -0.20", "O 0.23 -2.02 0.14", "Sn -0.44 2.93 -0.84", "Sn 1.87 1.07 1.01", "Sn -3.92 -0.71 -0.82", "O 1.22 2.92 0.36", "Sn -2.22 1.36 1.92", "Sn 3.82 -0.30 -1.38", "Sn 1.99 -2.36 1.31", "O -3.81 0.82 0.64", "O 3.58 -1.97 -0.05", "Sn -2.23 -2.53 1.41", "O -2.09 2.97 0.51", "O 3.84 1.52 0.00", "O -4.09 -2.58 0.33"], "next_states_found": [{"higher_by_eV": {"HSE06": 0.02}, "net_spin_μB": 0, "structure": "One Sn lies 1.23 Å outwards and 0.99 Å sideways from a site of Sn, with 2 O at 2.08 and 2.45 Å and 1 Si at 2.62 Å. One O lies 0.30 Å along the normal and 0.89 Å sideways from a site of O, with 1 Si at 1.66 Å and 1 Sn at 2.13 Å. From it, that site's other neighbours are 2 Sn at 2.50 and 3.01 Å. One O lies 1.14 Å along the normal and 0.77 Å sideways from a site of O, with 3 Sn at 2.08, 2.11 and 2.16 Å. From it, that site's other neighbours are 1 Sn at 3.60 Å. One Si lies 0.68 Å inwards and 0.85 Å sideways from a site of Sn, with 2 O at 1.66 and 1.72 Å and 2 Sn at 2.62 and 2.75 Å. A site of O is empty, and around it Sn–Sn is 3.45, 3.84 and 3.95 Å, against 3.54 and 3.78 Å in the perfect sheet. Of the host's atoms, these have drawn apart: O–Sn from 2.22 to 2.68 Å, O–Sn from 2.22 to 2.76 Å, O–Sn from 2.22 to 2.96 Å and O–Sn from 2.22 to 3.09 Å. The sheet bends by 0.4 Å across the cell."}]}, {"charge": 1, "method": "HSE06", "net_spin_μB": 1, "structure": "One Sn lies 1.01 Å outwards and 0.76 Å sideways from a site of Sn, with 1 O at 2.27 Å and 1 Si at 2.64 Å. From it, that site's other neighbours are 1 O at 3.39 Å. One O lies 0.85 Å along the normal and 1.14 Å sideways from a site of O, with 1 Si at 1.66 Å and 1 Sn at 2.09 Å. From it, that site's other neighbours are 2 Sn at 2.63 and 3.55 Å. One Si lies 0.23 Å along the normal and 1.15 Å sideways from a site of O, with 2 O at 1.66 and 1.72 Å and 2 Sn at 2.64 and 2.72 Å. From it, that site's other neighbours are 2 Sn at 3.04 and 3.30 Å. Of the host's atoms, these have drawn apart: O–Sn from 2.22 to 2.76 Å. The sheet bends by 0.3 Å across the cell.", "largest_moments_μB": ["Sn 0.53", "Sn 0.22"], "Bader_charges_e": ["Sn +0.39", "O -1.56", "Si +1.23"], "one_electron_levels_in_the_gap_eV": {"HSE06": ["0.97: up, filled, 58% on Sn, 22% on Si, 20% on O", "1.58: up, filled, 79% on Sn, 18% on O", "3.26: up, empty, 70% on Sn, 23% on O, 7% on Si", "3.62: up, empty, 72% on Sn, 25% on O", "3.74: up, empty, 70% on Sn, 27% on O", "3.83 (×2): up, empty, 70% on Sn, 29% on O", "3.90: up, empty, 70% on Sn, 30% on O", "1.05: down, filled, 58% on Sn, 22% on Si, 20% on O", "2.90: down, empty, 77% on Sn, 20% on O", "3.29: down, empty, 70% on Sn, 23% on O, 7% on Si", "3.73: down, empty, 71% on Sn, 26% on O", "3.77: down, empty, 69% on Sn, 28% on O", "3.86 (×2): down, empty, 70% on Sn, 29% on O"], "r²SCAN+rVV10 with spin–orbit coupling": ["0.77: filled", "0.84: filled", "1.35: filled", "2.36: empty", "2.64 (×2): empty", "3.05: empty", "3.14 (×2): empty", "3.20 (×2): empty", "3.24: empty", "3.31 (×3): empty"]}, "charge_correction_eV": 0.74, "nearest_atoms": ["Sn 1.09 -0.10 -2.08", "O -0.08 0.41 1.04", "Si -0.38 -0.84 -0.01", "O 0.49 -2.23 0.49", "Sn -3.32 -0.61 -0.77", "O 1.87 2.91 0.04", "Sn -1.60 1.60 1.85", "Sn 0.23 3.12 -1.23", "O 2.46 -0.35 -0.28", "Sn 2.41 1.25 1.20", "O -3.22 0.93 0.67", "O -1.39 3.01 0.25", "Sn -1.86 -2.54 1.51", "O -3.69 -2.49 0.32", "Sn 0.46 -3.97 -0.99"], "next_states_found": [{"higher_by_eV": {"HSE06": 0.57}, "net_spin_μB": 1, "structure": "One Sn lies 1.00 Å outwards and 1.01 Å sideways from a site of Sn, with 2 O at 2.13 and 2.16 Å and 1 Si at 2.69 Å. One O lies 0.93 Å along the normal and 1.16 Å sideways from a site of O, with 3 Sn at 2.08, 2.12 and 2.16 Å. From it, that site's other neighbours are 1 Sn at 3.79 Å. One O lies 0.12 Å along the normal and 0.95 Å sideways from a site of O, with 1 Si at 1.67 Å and 1 Sn at 2.10 Å. From it, that site's other neighbours are 2 Sn at 2.70 and 2.73 Å. One O lies 0.75 Å along the normal and 0.76 Å sideways from a site of O, with 3 Sn at 2.05, 2.09 and 2.12 Å. From it, that site's other neighbours are 1 Sn at 3.63 Å. One Si lies 0.64 Å along the normal and 0.72 Å sideways from a site of O, with 1 O at 1.67 Å and 3 Sn at 2.69, 2.73 and 2.83 Å. From it, that site's other neighbours are 1 Sn at 3.22 Å. Of the host's atoms, these have drawn apart: O–Sn from 2.22 to 2.75 Å and O–Sn from 2.22 to 2.81 Å. The sheet bends by 0.4 Å across the cell."}, {"higher_by_eV": {"HSE06": 0.68}, "net_spin_μB": 1, "structure": "One Sn lies 1.07 Å outwards and 0.76 Å sideways from a site of Sn, with 2 O at 2.10 and 2.21 Å and 1 Si at 2.66 Å. One O lies 1.25 Å along the normal and 0.97 Å sideways from a site of O, with 3 Sn at 2.09 (×2) and 2.13 Å. From it, that site's other neighbours are 1 Sn at 3.81 Å. One O lies 0.29 Å along the normal and 0.85 Å sideways from a site of O, with 1 Si at 1.67 Å and 1 Sn at 2.10 Å. From it, that site's other neighbours are 2 Sn at 2.69 and 2.76 Å. One Si lies 0.56 Å along the normal and 0.80 Å sideways from a site of O, with 1 O at 1.67 Å and 3 Sn at 2.66, 2.75 and 2.79 Å. From it, that site's other neighbours are 1 Sn at 3.24 Å. Of the host's atoms, these have drawn apart: O–Sn from 2.22 to 2.83 Å. The sheet bends by 0.6 Å across the cell."}]}, {"charge": 0, "method": "HSE06", "net_spin_μB": 0, "structure": "One Sn lies 0.95 Å outwards and 0.65 Å sideways from a site of Sn, with 1 O at 2.36 Å, 1 Si at 2.60 Å and 1 Sn at 3.08 Å. From it, that site's other neighbours are 1 O at 3.40 Å. One O lies 1.04 Å along the normal and 1.19 Å sideways from a site of O, with 1 Si at 1.66 Å and 1 Sn at 2.09 Å. From it, that site's other neighbours are 2 Sn at 2.66 and 3.63 Å. One O lies 0.64 Å along the normal and 0.66 Å sideways from a site of O, with 3 Sn at 2.09 (×2) and 2.21 Å. From it, that site's other neighbours are 1 Sn at 3.08 Å. One Si lies 0.12 Å along the normal and 1.18 Å sideways from a site of O, with 2 O at 1.66 and 1.72 Å and 3 Sn at 2.60, 2.72 and 2.97 Å. From it, that site's other neighbours are 1 Sn at 3.30 Å. Of the host's atoms, these have drawn apart: O–Sn from 2.22 to 2.93 Å. The sheet bends by 0.4 Å across the cell.", "Bader_charges_e": ["Sn +0.19", "O -1.56", "O -1.36", "Si +1.25"], "one_electron_levels_in_the_gap_eV": {"HSE06": ["0.07: filled, 59% on Sn, 37% on O", "1.10: filled, 59% on Sn, 22% on Si, 20% on O", "1.78: filled, 81% on Sn, 16% on O", "3.35: empty, 70% on Sn, 23% on O, 7% on Si", "3.58: empty, 73% on Sn, 24% on O", "3.78: empty, 71% on Sn, 28% on O", "3.85 (×2): empty, 71% on Sn, 28% on O"], "r²SCAN+rVV10 with spin–orbit coupling": ["0.92 (×2): filled", "1.65 (×2): filled", "2.74 (×2): empty", "3.06 (×2): empty", "3.24 (×2): empty", "3.29 (×2): empty", "3.33 (×2): empty"]}, "nearest_atoms": ["Sn 1.44 -0.21 -2.01", "O 0.39 0.25 1.21", "O -2.72 0.69 0.85", "Si 0.11 -0.96 0.10", "O 0.97 -2.37 0.58", "Sn -2.74 -0.72 -0.69", "Sn 0.73 2.73 -1.43", "Sn -2.63 3.07 -1.11", "Sn -1.11 1.54 1.89", "O 2.36 2.84 -0.03", "Sn -4.80 1.24 1.37", "O -4.40 2.97 0.10", "O 2.91 -0.45 -0.17", "Sn 2.87 1.21 1.20", "O -0.93 2.87 0.22", "Sn -1.40 -2.66 1.58", "O -4.98 -0.56 0.15", "O -3.21 -2.60 0.35", "Sn 0.92 -4.10 -0.92", "Sn 3.07 -2.25 1.19"], "next_states_found": [{"higher_by_eV": {"HSE06": 0.21}, "net_spin_μB": 0, "structure": "One Sn lies 0.93 Å outwards and 0.98 Å sideways from a site of Sn, with 2 O at 2.13 and 2.16 Å and 1 Si at 2.67 Å. One O lies 0.92 Å along the normal and 1.22 Å sideways from a site of O, with 3 Sn at 2.07, 2.11 and 2.16 Å. From it, that site's other neighbours are 1 Sn at 3.84 Å. One O lies 0.07 Å along the normal and 0.93 Å sideways from a site of O, with 1 Si at 1.72 Å and 1 Sn at 2.10 Å. From it, that site's other neighbours are 2 Sn at 2.53 and 2.71 Å. One O lies 0.80 Å along the normal and 0.78 Å sideways from a site of O, with 3 Sn at 2.05, 2.08 and 2.11 Å. From it, that site's other neighbours are 1 Sn at 3.67 Å. One Si lies 0.67 Å along the normal and 0.60 Å sideways from a site of O, with 1 O at 1.72 Å and 3 Sn at 2.67 and 2.70 (×2) Å. From it, that site's other neighbours are 1 Sn at 3.13 Å. Of the host's atoms, these have drawn apart: O–Sn from 2.22 to 2.71 Å, O–Sn from 2.22 to 2.75 Å and O–Sn from 2.22 to 2.80 Å. The sheet bends by 0.4 Å across the cell."}, {"higher_by_eV": {"HSE06": 0.24}, "net_spin_μB": 0, "structure": "One Sn lies 0.98 Å outwards and 1.17 Å sideways from a site of Sn, with 1 O at 2.21 Å, 1 Si at 2.64 Å and 1 Sn at 2.97 Å. One O lies 0.11 Å along the normal and 1.00 Å sideways from a site of O, with 1 Si at 1.72 Å and 1 Sn at 2.11 Å. From it, that site's other neighbours are 2 Sn at 2.50 and 2.76 Å. One O lies 1.13 Å along the normal and 0.61 Å sideways from a site of O, with 3 Sn at 2.06, 2.10 and 2.16 Å. One Si lies 0.81 Å along the normal and 0.53 Å sideways from a site of O, with 1 O at 1.72 Å and 3 Sn at 2.64, 2.69 and 2.75 Å. From it, that site's other neighbours are 1 Sn at 3.12 Å. Of the host's atoms, these have drawn apart: O–Sn from 2.22 to 2.88 Å and O–Sn from 2.22 to 2.97 Å. The sheet bends by 0.2 Å across the cell."}]}, {"charge": -1, "method": "HSE06", "net_spin_μB": 1, "structure": "One O lies 0.81 Å along the normal and 0.72 Å sideways from a site of O, with 3 Sn at 2.05, 2.09 and 2.14 Å. From it, that site's other neighbours are 1 Sn at 3.54 Å. One O lies 0.96 Å along the normal and 0.77 Å sideways from a site of O, with 3 Sn at 2.08 (×2) and 2.13 Å. From it, that site's other neighbours are 1 Sn at 3.75 Å. One O lies 0.83 Å along the normal and 0.73 Å sideways from a site of O, with 3 Sn at 2.08 (×2) and 2.12 Å. From it, that site's other neighbours are 1 Sn at 3.36 Å. One O lies 1.00 Å along the normal and 0.78 Å sideways from a site of O, with 3 Sn at 2.08, 2.10 and 2.12 Å. From it, that site's other neighbours are 1 Sn at 3.79 Å. One Si lies 0.11 Å along the normal and 0.21 Å sideways from a site of O, with 4 Sn at 2.62 and 2.68 (×3) Å. The sheet bends by 0.2 Å across the cell.", "largest_moments_μB": ["Sn 0.37", "Si 0.27", "Sn 0.12", "Sn 0.05"], "Bader_charges_e": ["O -1.34", "O -1.34", "O -1.35", "O -1.35", "Si -0.63"], "one_electron_levels_in_the_gap_eV": {"HSE06": ["0.06: up, filled, 60% on Sn, 39% on O", "0.64: up, filled, 52% on Sn, 30% on Si, 18% on O", "0.82: up, filled, 50% on Sn, 32% on Si, 18% on O", "1.05: up, filled, 60% on Sn, 27% on Si, 13% on O", "3.49: up, empty, 70% on Sn, 26% on O", "3.69 (×2): up, empty, 69% on Sn, 26% on O, 5% on Si", "3.88: up, empty, 72% on Sn, 26% on O", "0.08: down, filled, 60% on Sn, 38% on O", "0.96: down, filled, 51% on Sn, 32% on Si, 17% on O", "1.01: down, filled, 55% on Sn, 30% on Si, 15% on O", "2.06: down, empty, 58% on Sn, 27% on Si, 14% on O", "3.53: down, empty, 70% on Sn, 26% on O", "3.75 (×2): down, empty, 70% on Sn, 26% on O"], "r²SCAN+rVV10 with spin–orbit coupling": ["0.02 (×2): filled", "0.10 (×2): filled", "0.62: filled", "0.75: filled", "0.86: filled", "0.90 (×2): filled", "1.54: empty", "2.94: empty", "2.99: empty", "3.13: empty", "3.18 (×2): empty", "3.23: empty"]}, "charge_correction_eV": 0.69, "nearest_atoms": ["O 1.87 -2.64 0.74", "O 2.66 1.85 -1.01", "O -2.63 -1.89 -0.92", "O -1.87 2.63 1.07", "Si -0.01 0.17 -0.15", "Sn -1.71 3.55 -0.79", "Sn 3.63 1.70 0.84", "Sn -3.66 -1.76 0.88", "Sn -0.04 -2.06 1.21", "Sn 2.19 -0.07 -1.67", "Sn -2.22 0.02 -1.66", "Sn 1.82 -3.74 -1.04", "Sn 0.07 2.13 1.69", "Sn -2.15 -3.91 -1.33", "Sn -3.88 2.02 1.31", "Sn 2.04 3.88 -1.23", "Sn 3.89 -2.11 1.16", "O -0.48 -3.73 0.00", "O -3.73 0.45 -0.14", "O 0.48 3.69 0.23", "O 3.74 -0.50 -0.23", "O 3.89 -3.89 -0.20", "O -3.86 -3.90 0.09", "O 3.81 3.85 0.11", "O -3.88 3.77 -0.06", "O -1.67 5.50 0.05", "O 5.55 1.65 -0.05", "O 1.68 -5.59 -0.04", "O -5.58 -1.69 -0.02"], "next_states_found": [{"higher_by_eV": {"HSE06": 0.02}, "net_spin_μB": 1, "structure": "One O lies 0.90 Å along the normal and 0.78 Å sideways from a site of O, with 3 Sn at 2.08 (×2) and 2.12 Å. From it, that site's other neighbours are 1 Sn at 3.62 Å. One O lies 0.90 Å along the normal and 0.77 Å sideways from a site of O, with 3 Sn at 2.08 (×2) and 2.12 Å. From it, that site's other neighbours are 1 Sn at 3.62 Å. One O lies 0.91 Å along the normal and 0.77 Å sideways from a site of O, with 3 Sn at 2.08 (×2) and 2.12 Å. From it, that site's other neighbours are 1 Sn at 3.64 Å. One O lies 0.90 Å along the normal and 0.79 Å sideways from a site of O, with 3 Sn at 2.08 (×2) and 2.12 Å. From it, that site's other neighbours are 1 Sn at 3.63 Å. One Si lies on a site of O, with 4 Sn at 2.66 Å."}, {"higher_by_eV": {"HSE06": 0.11}, "net_spin_μB": 1, "structure": "One Sn lies 0.88 Å outwards and 0.96 Å sideways from a site of Sn, with 2 O at 2.13 Å and 1 Si at 2.66 Å. From it, that site's other neighbours are 1 O at 3.44 Å. One O lies 0.86 Å along the normal and 1.19 Å sideways from a site of O, with 3 Sn at 2.10 (×2) and 2.14 Å. From it, that site's other neighbours are 1 Sn at 4.13 Å. One O lies 0.84 Å along the normal and 0.78 Å sideways from a site of O, with 3 Sn at 2.06, 2.08 and 2.11 Å. From it, that site's other neighbours are 1 Sn at 3.67 Å. One Si lies 0.56 Å along the normal and 0.64 Å sideways from a site of O, with 1 O at 1.74 Å and 4 Sn at 2.64, 2.66, 2.73 and 3.00 Å. Of the host's atoms, these have drawn apart: O–Sn from 2.22 to 2.81 Å and O–Sn from 2.22 to 3.30 Å. The sheet bends by 0.4 Å across the cell."}]}, {"charge": -2, "method": "HSE06", "net_spin_μB": 0, "structure": "One O lies 0.97 Å along the normal and 0.75 Å sideways from a site of O, with 3 Sn at 2.08, 2.10 and 2.12 Å. From it, that site's other neighbours are 1 Sn at 3.72 Å. One O lies 0.96 Å along the normal and 0.75 Å sideways from a site of O, with 3 Sn at 2.08, 2.10 and 2.12 Å. From it, that site's other neighbours are 1 Sn at 3.71 Å. One O lies 0.97 Å along the normal and 0.75 Å sideways from a site of O, with 3 Sn at 2.08, 2.10 and 2.12 Å. From it, that site's other neighbours are 1 Sn at 3.72 Å. One O lies 0.96 Å along the normal and 0.76 Å sideways from a site of O, with 3 Sn at 2.08, 2.10 and 2.12 Å. From it, that site's other neighbours are 1 Sn at 3.71 Å. One Si lies on a site of O, with 4 Sn at 2.66 Å. The sheet bends by 0.2 Å across the cell.", "Bader_charges_e": ["O -1.35", "O -1.35", "O -1.35", "O -1.35", "Si -0.76"], "one_electron_levels_in_the_gap_eV": {"HSE06": ["0.03 (×2): filled, 60% on Sn, 40% on O", "0.14: filled, 61% on Sn, 37% on O", "1.19 (×2): filled, 51% on Sn, 33% on Si, 16% on O", "1.42: filled, 63% on Sn, 26% on Si, 11% on O", "3.52: empty, 72% on Sn, 25% on O", "3.78 (×2): empty, 70% on Sn, 26% on O"], "r²SCAN+rVV10 with spin–orbit coupling": ["0.06 (×6): filled", "0.18 (×2): filled", "1.14 (×4): filled", "1.30 (×2): filled", "3.01 (×2): empty", "3.24 (×2): empty", "3.28 (×2): empty"]}, "charge_correction_eV": 2.94, "nearest_atoms": ["O 1.88 -2.64 1.01", "O 2.64 1.88 -1.01", "O -2.64 -1.88 -1.01", "O -1.88 2.65 1.00", "Si 0.00 0.00 0.00", "Sn 1.68 -3.58 -0.83", "Sn -3.57 -1.67 0.83", "Sn 3.58 1.67 0.83", "Sn -1.67 3.58 -0.84", "Sn 2.05 3.87 -1.26", "Sn -3.88 2.05 1.24", "Sn -2.04 -3.87 -1.25", "Sn 3.88 -2.04 1.25", "Sn -0.06 -2.09 1.66", "Sn 2.09 -0.06 -1.65", "Sn 0.06 2.09 1.65", "Sn -2.08 0.06 -1.66", "O -0.45 -3.71 0.19", "O -3.71 0.46 -0.19", "O 3.71 -0.45 -0.18", "O 0.45 3.71 0.17", "O 3.90 -3.80 -0.09", "O 3.80 3.90 0.08", "O -3.90 3.80 -0.10", "O -3.79 -3.90 0.09", "O -5.53 -1.69 -0.02", "O 1.69 -5.53 0.02", "O -1.69 5.53 0.01", "O 5.53 1.69 -0.02"], "next_states_found": [{"higher_by_eV": {"HSE06": 0.02}, "net_spin_μB": 0, "structure": "One O lies 0.97 Å along the normal and 0.70 Å sideways from a site of O, with 3 Sn at 2.08 and 2.10 (×2) Å. From it, that site's other neighbours are 1 Sn at 3.88 Å. One O lies 0.50 Å along the normal and 0.88 Å sideways from a site of O, with 3 Sn at 2.07, 2.10 and 2.19 Å. From it, that site's other neighbours are 1 Sn at 3.39 Å. One O lies 0.88 Å along the normal and 0.71 Å sideways from a site of O, with 3 Sn at 2.08 (×2) and 2.12 Å. From it, that site's other neighbours are 1 Sn at 3.47 Å. One O lies 0.98 Å along the normal and 0.84 Å sideways from a site of O, with 3 Sn at 2.07 and 2.12 (×2) Å. From it, that site's other neighbours are 1 Sn at 3.70 Å. One O lies 0.93 Å along the normal and 0.72 Å sideways from a site of O, with 3 Sn at 2.08 and 2.10 (×2) Å. From it, that site's other neighbours are 1 Sn at 3.68 Å. One Si lies 0.15 Å along the normal and 0.06 Å sideways from a site of O, with 4 Sn at 2.63 and 2.67 (×3) Å. Of the host's atoms, these have drawn apart: O–Sn from 2.22 to 2.80 Å. The sheet bends by 0.2 Å across the cell."}]}], "lowest_neutral_shapes_of_the_search": [{"method": "r²SCAN+rVV10, roughly, in the small cell", "above_the_lowest_eV": 0.0, "net_spin_μB": 0, "structure": "One Sn lies 0.92 Å outwards and 1.02 Å sideways from a site of Sn, with 2 O at 2.13 and 2.16 Å and 1 Si at 2.67 Å. From it, that site's other neighbours are 1 O at 3.43 Å. One O lies 0.89 Å along the normal and 1.22 Å sideways from a site of O, with 3 Sn at 2.07, 2.11 and 2.16 Å. From it, that site's other neighbours are 2 O at 2.90 and 3.13 Å and 1 Sn at 3.81 Å. One O lies 0.86 Å along the normal and 0.69 Å sideways from a site of O, with 3 Sn at 2.06, 2.10 and 2.12 Å. From it, that site's other neighbours are 3 O at 2.55, 2.65 and 2.94 Å and 1 Sn at 3.67 Å. One Si lies 0.66 Å along the normal and 0.63 Å sideways from a site of O, with 1 O at 1.73 Å and 3 Sn at 2.67 and 2.71 (×2) Å. From it, that site's other neighbours are 1 Sn at 3.12 Å and 2 O at 3.23 and 3.29 Å. Of the host's atoms, these have drawn apart: O–Sn from 2.21 to 2.78 Å. The sheet bends by 0.3 Å across the cell."}, {"method": "r²SCAN+rVV10, roughly, in the small cell", "above_the_lowest_eV": 0.07, "net_spin_μB": 0, "structure": "One Sn lies 0.99 Å outwards and 1.20 Å sideways from a site of Sn, with 1 O at 2.21 Å, 1 Si at 2.62 Å and 1 Sn at 2.97 Å. From it, that site's other neighbours are 1 O at 3.38 Å. One O lies 1.10 Å along the normal and 0.59 Å sideways from a site of O, with 3 Sn at 2.07, 2.11 and 2.17 Å. From it, that site's other neighbours are 3 O at 2.57, 2.66 and 3.16 Å. One Si lies 0.84 Å along the normal and 0.59 Å sideways from a site of O, with 1 O at 1.73 Å and 3 Sn at 2.62, 2.69 and 2.75 Å. From it, that site's other neighbours are 1 Sn at 3.12 Å and 2 O at 3.23 and 3.32 Å. Of the host's atoms, these have drawn apart: O–Sn from 2.21 to 2.73 Å and O–Sn from 2.21 to 2.85 Å. The sheet bends by 0.2 Å across the cell."}, {"method": "r²SCAN+rVV10, roughly, in the small cell", "above_the_lowest_eV": 0.12, "net_spin_μB": 0, "structure": "One Sn lies 0.93 Å outwards and 0.57 Å sideways from a site of Sn, with 2 O at 2.07 and 2.20 Å and 1 Si at 2.68 Å. From it, that site's other neighbours are 1 O at 3.30 Å. One O lies 1.28 Å along the normal and 0.89 Å sideways from a site of O, with 3 Sn at 2.07, 2.10 and 2.14 Å. From it, that site's other neighbours are 3 O at 2.53, 2.70 and 3.08 Å and 1 Sn at 3.82 Å. One Si lies 0.14 Å along the normal and 0.94 Å sideways from a site of O, with 1 O at 1.77 Å and 4 Sn at 2.65, 2.68, 2.75 and 2.95 Å. From it, that site's other neighbours are 2 O at 3.21 and 3.47 Å. The sheet bends by 0.4 Å across the cell."}, {"method": "r²SCAN+rVV10, roughly, in the small cell", "above_the_lowest_eV": 1.01, "net_spin_μB": 0, "structure": "One Sn lies 0.84 Å outwards and 0.57 Å sideways from a site of Sn, with 2 O at 2.09 and 2.18 Å and 1 Si at 2.68 Å. One O lies 1.26 Å along the normal and 0.88 Å sideways from a site of O, with 3 Sn at 2.09 (×2) and 2.17 Å. From it, that site's other neighbours are 3 O at 2.55, 2.72 and 3.19 Å and 1 Sn at 3.83 Å. One O lies 0.87 Å along the normal and 0.62 Å sideways from a site of O, with 3 Sn at 2.10 (×2) and 2.14 Å. From it, that site's other neighbours are 3 O at 2.59, 2.67 and 3.10 Å. One Si lies 0.32 Å along the normal and 0.58 Å sideways from a site of O, with 4 Sn at 2.54, 2.69 (×2) and 2.72 Å. From it, that site's other neighbours are 2 O at 3.30 and 3.35 Å. The sheet bends by 0.4 Å across the cell."}], "run_times": ["r²SCAN+rVV10 single point in our DFT code (64 atoms): 26 s on 4 vCPUs (AMD EPYC).", "r²SCAN+rVV10 rough relaxations of the search, up to eight in turn, in our DFT code, 20 runs (64 atoms): 122 to 2,108 s each on 4 vCPUs (AMD EPYC 9755).", "relaxations with a learned potential, and not DFT (64 atoms): 18 s on one shared H100.", "r²SCAN+rVV10 single point in our DFT code, 7 runs (100 atoms): 32 to 156 s each on 16 vCPUs (AMD EPYC, AMD EPYC 9755, Intel Xeon 6975P-C, Intel Xeon Platinum 8488C).", "r²SCAN+rVV10 relaxation in our DFT code, 18 runs (100 atoms): 110 to 414 s each on 16 vCPUs (AMD EPYC 9755, Intel Xeon 6975P-C).", "HSE06 single point in our DFT code (100 atoms): 16 s on one H200.", "HSE06 relaxation in our DFT code, 23 runs (100 atoms): 13 to 31 s each on one H100.", "HSE06 search for a lower electronic state in our DFT code, 8 runs (100 atoms): 33 to 44 s each on one H100.", "r²SCAN+rVV10 search for a lower electronic state in our DFT code, 8 runs (100 atoms): 163 to 371 s each on 16 vCPUs (AMD EPYC 9755, Intel Xeon 6975P-C).", "screened hybrid single point in our DFT code (100 atoms): 31 s on one H200.", "screened hybrid single point with a search for a lower electronic state in our DFT code, 5 runs (100 atoms): 43 to 117 s each on one H100.", "rev-vdW-DF2 single point in our DFT code (100 atoms): 28 s on 16 vCPUs (AMD EPYC).", "rev-vdW-DF2 relaxation with a search for a lower electronic state in our DFT code, 5 runs (100 atoms): 155 to 463 s each on 16 vCPUs (AMD EPYC 9755).", "r²SCAN+rVV10 spin–orbit single point in our DFT code (100 atoms): 14 s on one H100.", "r²SCAN+rVV10 spin–orbit single point with a search for a lower electronic state in our DFT code, 5 runs (100 atoms): 11 to 31 s each on one H100."]}